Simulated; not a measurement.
{"formula": "Bi4(P2Se6)3", "space_group": "P-1", "property": "point defect", "of": {"defect": "O on Se's site", "site": ["Se", "2i", 0.1725, 0.7771, 0.3009]}, "method": {"name": "r²SCAN+rVV10 supercell at one k-point, searched from several starting structures in PBEsol, corrected for its size, and set against HSE06's band edges", "program": "VASP 6.6.1, with our DFT code for the band edges and the permittivity, and pydefect 0.10.1 for the correction", "known_error": "This sort of defect wasn't checked systematically, but donors' levels deeper than 0.1 eV were 0.4 eV from measured ones on average, and anion vacancies' 0.6 eV, and localised holes were up to 0.8 eV too deep; formation energies were 0.5 eV off for Schottky and Frenkel pairs, nearly all in halides, and a like calculation of neutral oxygen vacancies was 0.8 eV off."}, "notes": ["O₂ is taken as no richer than at 1000 K and 1 bar, and all else is at 0 K.", "The remaining notes are on the crystal's structure and ground state.", "Without spin–orbit coupling, the gap in r²SCAN+rVV10 of a compound of Pb, Bi or Po can be far wider than the real one, as it is in PbTe and Bi₂Te₃.", "With spin–orbit coupling a gap in r²SCAN+rVV10 is usually too narrow, so it needn't be nearer the real one than the gap without."], "caution": "Some of these results are doubtful; see the notes after them.", "values": {"host_band_gap_eV": 2.04, "stable_charges": [1, 0], "transition_levels": [{"charges": "+1/0", "above_valence_band_eV": 0.1, "below_conduction_band_eV": 1.95}], "formation_energy_with_fermi_level_at_valence_band_top_eV": {"+1": 0.4, "0": 0.49, "-2": 4.97}, "formation_energy_with_fermi_level_in_mid_gap_eV": 0.49, "growth_for_these_energies": {"favours_the_defect": "most", "chemical_potentials_from_elements_at_0_K_eV": {"O": -3.1, "Se": -0.21}, "in_equilibrium_with": ["elemental P", "solid Bi₂Se₃ from the Materials Project", "solid BiP₃O₉ from the Materials Project"]}, "unpaired_electrons": {"+1": 1, "0": 0}}, "structure": {"cell": {"a": 6.796, "b": 12.261, "c": 17.899, "alpha": 93.81, "beta": 90.43, "gamma": 91.58}, "sites": [["Bi", "2i", 0.0211, 0.1001, 0.1128], ["Bi", "2i", 0.0664, 0.4673, 0.8108], ["Bi", "2i", 0.4317, 0.9721, 0.3103], ["Bi", "2i", 0.4704, 0.6053, 0.6158], ["P", "2i", 0.0525, 0.1647, 0.7716], ["P", "2i", 0.0611, 0.4894, 0.4423], ["P", "2i", 0.0732, 0.8248, 0.113], ["P", "2i", 0.4278, 0.4131, 0.1512], ["P", "2i", 0.4308, 0.0792, 0.4872], ["P", "2i", 0.4523, 0.7468, 0.8197], ["Se", "2i", 0.1168, 0.9888, 0.7494], ["Se", "2i", 0.1203, 0.3179, 0.4193], ["Se", "2i", 0.1432, 0.6553, 0.0835], ["Se", "2i", 0.155, 0.3782, 0.0861], ["Se", "2i", 0.1593, 0.4362, 0.6271], ["Se", "2i", 0.1725, 0.7771, 0.3009], ["Se", "2i", 0.1651, 0.0294, 0.4216], ["Se", "2i", 0.1677, 0.1043, 0.9519], ["Se", "2i", 0.1986, 0.7008, 0.7463], ["Se", "2i", 0.3009, 0.1887, 0.244], ["Se", "2i", 0.3144, 0.2706, 0.779], ["Se", "2i", 0.3273, 0.9396, 0.114], ["Se", "2i", 0.3344, 0.5949, 0.446], ["Se", "2i", 0.3514, 0.8501, 0.5869], ["Se", "2i", 0.3552, 0.5102, 0.9203], ["Se", "2i", 0.3643, 0.1668, 0.5938], ["Se", "2i", 0.3753, 0.5095, 0.258], ["Se", "2i", 0.3886, 0.8322, 0.9267]], "relaxed_in": "r²SCAN+rVV10", "starting_structure": "a measured one from the Crystallography Open Database"}, "ground_state": {"method": "r²SCAN+rVV10", "program": "our DFT code", "energy_above_hull_meV_per_atom": 0, "magnetic_order": "none"}, "notes_on_the_results": {"notes": ["Charges from +2 to −2 were calculated, in a supercell of 112 atoms whose images lie 13.6 Å apart. There, at one mean-value k-point, away from Γ, VASP relaxed 19 defect structures with PBEsol, and then, with r²SCAN+rVV10, the best at each charge that the defect held. A relaxation stops, often at its first step in the second functional, once it is predicted to gain under 4 meV more in the first or 8 meV in the second, and that gain is counted. One that runs out of steps may have up to 50 meV left. The size correction (after Kumagai and Oba) uses a static permittivity of 22 to 40 by axis. Of three sites it is on the one that is lowest at a charge of 0, by 0.11 and 0.11 eV in PBEsol. Its other charges were started only there, and on another site its levels may differ. Of the 18 sites that Se has, only three were calculated.", "Aligned by the mean electrostatic potential, HSE06's valence-band top lies 0.26 eV below r²SCAN+rVV10's, and its conduction-band bottom 0.15 eV above r²SCAN+rVV10's, whose gap is 1.63 eV with the supercell's settings. These values leave out spin–orbit coupling, which narrows the ground state's gap by 0.39 eV. Unless it is said below, a deep level stays put while those edges move, so its depth changes by that edge's shift.", "At the level (+1/0) the hole is localised on a pair of Se that were 3.68 Å apart. Its energy is taken from the orbital that it empties, in the distorted cell with that orbital filled, since r²SCAN would spread it out, and moves with the valence-band top from r²SCAN to HSE06. In our tests holes that spread this far over their neighbours came out 0.2 to 0.3 eV too deep in a cell of the usual size. No negative state was found to be stable in the gap (though the crossing (0/−2) lies only 0.19 eV inside the conduction band).", "At a charge of 0, it has 1 P at 1.52 Å, where Se had 1 P at 2.16 Å, and lies 0.7 Å off the site. At a charge of +1 the defect has the localised hole. It is shared by two Se, which close from 3.68 to 3.25 Å and hold 32% and 27% of its orbital.", "At a charge of −2 it or the atoms near it can rearrange, but the best such structure that was found misses being stable by 0.39 eV where it comes nearest: it has 1 P at 1.57 Å, where Se had 1 P at 2.16 Å, and lies 0.6 Å off the site, and one P atom has moved 0.7 Å towards the defect's site.", "These further numbers aren't settled. The distortion that traps the hole costs 0.36 eV, so that its light would peak at 1.58 eV.", "At a charge of +1 the hole is no deeper than so loose a carrier can come out too deep, so it may not be localised at all. The level (+1/0) lies so near the valence-band top that the charge +1 may not be stable. An electron that might trap itself beside it wasn't sought. Only the nearest neighbours are listed, so longer bonds may be left out.", "Another form of this crystal is 1 meV per atom lower, so this one may be unstable to a distortion that this supercell can't hold.", "The remaining notes are on the crystal's structure and ground state.", "The ground state's band edges weren't searched for again with spin–orbit coupling, so its gap with that may be too wide."]}, "run_times": {"this_property": ["Our DFT code, r²SCAN single point, 2 runs (56 atoms): 22 s (6 k-points) and 65 s (30 k-points) on 16 vCPUs (AMD EPYC).", "Our DFT code, r²SCAN single point with band energies, 4 runs (56 atoms): from 45 s (18 k-points, bands at 4 k-points) to 2.5 min (6 k-points, bands at 70 k-points) on 16 vCPUs (AMD EPYC), summing to 6.3 min.", "Our DFT code, HSE06 single point with band energies (56 atoms, 4 k-points, bands at 3 k-points): 31 min on 32 vCPUs (AMD EPYC).", "Our DFT code, r²SCAN DFPT Γ-point phonons, permittivity and Born charges with their ground state (56 atoms, 12 k-points, further k-points of its own for the field's response): 33 min on 16 vCPUs (AMD EPYC).", "pydefect, finite-size charge corrections, 24 runs: 2 to 8 s each on 4 vCPUs, summing to 84 s.", "Its runs, timed or not, include those on the perfect crystal, and any on an element, but not those behind its hull of competing phases."]}}